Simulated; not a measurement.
{"formula": "BP", "space_group": "F-43m", "property": "relaxed structure and ground state", "method": {"name": "vdW-DF2", "program": "VASP 6.6.1", "in_general": "The crystal is relaxed with density functional theory in VASP, a plane-wave PAW code, using vdW-DF2, a nonlocal van der Waals functional, with spin. DFT starts from a learned potential's guess (PET-MAD or PET-OMat) where that lies near the starting structure, and from the starting structure too where the guess goes far. A few collinear magnetic orders are tried wherever a moment survives, and the relaxation keeps the starting symmetry unless such an order lowers it. All this is at 0 K, for perfectly ordered crystals, without zero-point energy, spin–orbit coupling or a Hubbard U. VASP gives the energies, forces and stresses, and our own optimiser moves the atoms and the cell, with the stress corrected for the finite cutoff."}, "structure": {"cell": {"a": 4.607}, "sites": [["B", "4a", 0, 0, 0], ["P", "4c", 0.25, 0.25, 0.25]], "relaxed_in": "vdW-DF2", "starting_structure": "a measured one from the Crystallography Open Database", "before_relaxation": {"space_group": "F-43m", "cell": {"a": 4.55}, "sites": [["B", "4a", 0, 0, 0], ["P", "4c", 0.25, 0.25, 0.25]]}}, "values": {"volume_Å3_per_atom": 12.22, "density_g_per_cm3": 2.84, "formation_energy_eV_per_atom": -0.406, "band_gap_eV": 1.71, "least_direct_gap_eV": 3.57, "magnetic_order": "none"}, "measured": ["Measured at an unlisted temperature: a = 4.538 Å (Wyckoff, Crystal Structures, volume 1, 1963; COD 9008835). The relaxed volume is 4.6% larger.", "The calculation began from the structure of COD 1541726 (Nature (London) 179, 1075, 1957)."], "notes_on_the_results": {"notes": ["Relaxed BP: space group F-43m, 2 atoms in the primitive cell, 12.22 Å³ per atom, 2.84 g/cm³", "Neighbours: B has 4 P at 1.99 Å. P has 4 B at 1.99 Å.", "Formation energy: −0.406 eV per atom, from α-rhombohedral B (space group R-3m) and black P (space group Cmce; measured enthalpies start from red P or else from white P, which lies higher).", "Magnetism: no moments survive from a start with parallel spins.", "Band gap (vdW-DF2): 1.71 eV, indirect, from Γ to a point near k = (0.82, 0, 0). The least direct gap is 3.57 eV, at Γ. Here k is in the reciprocal axes of the conventional cell."]}, "run_times": {"this_calculation": ["VASP, vdW-DF2 single point, 2 runs (2 atoms): 6 s (6×6×6 k-mesh, spin-polarised, light settings) and 7 s (9×9×9 k-mesh) on 16 vCPUs.", "The learned potential PET-OMat, finite-difference Hessian to precondition DFT's relaxation (2 atoms): 7 s on 4 vCPUs (AMD EPYC).", "VASP, vdW-DF2 relaxation (2 atoms, 6×6×6 k-mesh, 3 steps): 11 s on 16 vCPUs (AMD EPYC).", "VASP, vdW-DF2 single point with band energies (2 atoms, 7×7×7 k-mesh, bands at 105 k-points): 19 s on 16 vCPUs (AMD EPYC).", "Together these used 12 vCPU-minutes."]}}